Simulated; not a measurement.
{"film": "amorphous Ga–Zn oxide (Ga:Zn = 1:2)", "defect": "an oxygen vacancy", "method": "Plane-wave PAW DFT in VASP 6.6.1, with the potentials In_d, Ga_d_GW, Zn, O and H, at 450 eV, in a periodic amorphous cell of about 72 metal atoms, made self-consistent at the one k-point (¼, ¼, ¼). Each run begins with a rough one in PBEsol, which in a charged cell gives a BRMIX warning, as it starts from neutral atoms. Every run is a single point at a structure that r²SCAN relaxed in our DFT code, in a cell that a learned potential had quenched. A defect's structure is a minimum from a search about one site. It needn't be the lowest there, nor its charge the stable one. The cell has one defect for about 100 O, and a uniform background cancels any charge. Its O are matched to the perfect film's by the least movement, which also names any vacant site, and a distance from the defect is from the nearest of that site and its H. The O K edge is the absorption of X-rays by one O's 1s electron, in the dipole approximation, as the mean of three polarisations. The cell is made self-consistent, without spin, with a whole 1s electron or half of one taken from that O and from the cell, in the meta-GGA r²SCAN or LAK. With that density held, the empty levels are found at four special k-points. A line's energy is its level, plus the cost in total energy of the whole hole in the same functional, plus one constant for each method, which puts crystalline ZnO's highest peak at 537.6 eV, the median of seven published spectra, which span 1.1 eV. Lines are Gaussians, 1 eV wide at half height, and there are no vibrations or excitations of a second electron. Everything is for 528 to 548 eV. The edge is where the cross-section first reaches 0.25 Mb, the mean energy is weighted by it, and a peak is a maximum that stands out by 3% of the highest. An initial-state shift is the depth of r²SCAN's 1s level with no hole, less the mean in the perfect cell. For that, the levels of the half of the atoms that lie furthest from the defect are aligned with the perfect cell's. The O is the hydroxyl's, or at a vacancy the one within 4 Å whose level the vacancy changes most, up or down. It's compared with the O at the same site of the perfect film. A film's spectrum would be the mean over all its O. The initial-state shifts aren't corrected for the charged defect's periodic images or background. In, Ga and Zn count as bonded to O within 2.65, 2.35 and 2.5 Å, and to H within 2.45, 2.2 and 2.25, and H to O within 1.3.", "film's_making": "The film is modelled by 7 cubic, periodic and stoichiometric cells of 156 atoms, with no surface and no hydrogen of their own. A learned potential cooled each from a melt, at 30 K/ps from 1,900 to 700 K, at no pressure. Most compositions were cooled more slowly, but those like this one then tend to crystallise. 1 more of this film's cells was dropped for beginning to crystallise. r²SCAN relaxed the cells to zero pressure, though a cube keeps a shear stress of about 1 GPa, and aged them: it put a vacancy (neutral, and +2) or a proton at each O, or a hydride beside each metal atom, relaxed, undid that and relaxed again, and kept any form that was over 0.04 eV lower with no O–O or metal–metal bond. A wider search can still find lower ones. A sputtered or ALD film isn't made so, and its structure may differ.", "known_errors": "At three sites in r²SCAN with a whole hole, a 3×3×3 mesh in place of the four k-points changed the cross-section by 1% on average, and moved the edge and peaks by at most 0.1 eV, though a faint peak can come or go. No larger cell was tried, and no second code has repeated a spectrum.", "lab_check": "Six measured peaks of crystalline β-Ga₂O₃, In₂O₃ and Mg(OH)₂ were compared with our nearest ones. On the scale that we had fixed beforehand, from the highest peaks of ZnO and MgO, r²SCAN's with a whole hole were 1.0 eV off on average, or 30% of the peaks' spacing, which misses our bar of 15%. That matched different peaks of MgO, so after seeing the spectra we set the scale here on ZnO alone. On it the miss is 0.5 eV (15%) with a whole hole in either functional, which is no fresh test. Half a hole does as well on the oxides, but gives no separate first peak in the hydroxide. The heights weren't checked, and we found no measured spectrum of a film like these or of a defect.", "series": "O K edges: oxygen vacancies in amorphous Ga–Zn oxide (Ga:Zn = 1:2)", "cell": {"name": "cell 2, site 134", "atoms_with_no_defect": "Ga24 Zn48 O84", "side_Å": 12.45, "film's_density_g/cm³": 5.14}, "charge": "+2", "metals_about_the_vacant_site_in_the_perfect_film": "Zn4", "atoms_within_4_Å_of_the_defect_or_described_below,_by_their_numbers_in_this_cell,_xyz_in_Å": "the vacant site: 0.00 0.00 0.00; Zn 24: 0.97 1.84 0.40; O 136: 0.26 -1.94 1.20; O 111: -0.64 1.58 1.59; Zn 63: 0.48 -2.18 -0.75; Zn 46: -1.47 1.85 -0.82; O 82: 2.00 1.36 -1.27; Zn 64: 1.55 -0.90 2.24; O 74: -0.57 -1.78 -2.35; Ga 1: 2.92 -0.19 -0.81; O 105: -0.71 1.57 -2.59; O 137: 2.98 -0.70 0.97; O 78: 2.22 -1.61 -1.75; O 103: -0.32 3.28 -0.23; Zn 66: -1.59 -2.42 1.67; Zn 48: -1.44 -0.17 -3.09; O 114: 1.44 0.84 3.18; Ga 7: -0.35 1.27 3.43; O 127: -3.29 1.62 -0.47; Zn 35: 1.24 1.55 -3.12; O 144: 2.62 2.58 0.99; Ga 5: -0.90 3.48 1.56; O 109: -3.19 -1.33 1.90", "about_this_form": ["The film doesn't go back once this defect is undone, so its changes include a lasting rearrangement."], "O": "atom 82", "is": "the most changed O within 4 Å", "neighbours_(and_how_many_O_each_metal_has)": "Ga at 1.86 Å (4 O), Zn at 2.01 Å (4 O), Zn at 2.01 Å (4 O), Zn at 2.18 Å (4 O)", "from_the_defect_Å": 2.73, "in_the_perfect_film": "Ga at 1.87 Å (4 O), Zn at 1.98 Å (4 O), Zn at 2.00 Å (4 O), Zn at 2.09 Å (4 O)", "moved_from_there_Å": 0.32, "initial-state_shift_in_r²SCAN_eV": 0.29, "of_which_the_change_from_the_perfect_film_eV": 0.39, "absorption_in_the_perfect_film": {"cross-section_in_Mb_at_every_0.5_eV_from_528_eV": {"r²SCAN, whole hole": "0.00 0.00 0.00 0.00 0.00 0.00 0.01 0.03 0.09 0.21 0.41 0.66 0.83 0.84 0.81 0.92 1.02 1.10 1.31 1.39 1.20 0.98 0.80 0.62 0.45 0.36 0.33 0.34 0.35 0.36 0.33 0.31 0.31 0.31 0.29 0.31 0.31 0.29 0.29 0.32 0.34", "r²SCAN, half a hole": "0.00 0.00 0.00 0.00 0.00 0.01 0.02 0.06 0.12 0.22 0.37 0.54 0.66 0.67 0.72 0.81 0.86 1.11 1.51 1.60 1.49 1.45 1.28 0.91 0.63 0.53 0.51 0.50 0.50 0.45 0.40 0.39 0.39 0.37 0.38 0.38 0.34 0.33 0.35 0.38 0.37", "LAK, whole hole": "0.00 0.00 0.00 0.00 0.00 0.00 0.01 0.03 0.10 0.23 0.44 0.66 0.79 0.80 0.81 0.94 1.03 1.12 1.28 1.32 1.15 0.93 0.74 0.56 0.41 0.33 0.32 0.33 0.35 0.34 0.31 0.29 0.29 0.30 0.29 0.31 0.31 0.30 0.29 0.32 0.33"}, "peaks_in_eV_(and_Mb)": {"r²SCAN, whole hole": "534.3 (0.85), 537.4 (1.40)", "r²SCAN, half a hole": "537.3 (1.61)", "LAK, whole hole": "537.3 (1.34)"}, "edge_eV": {"r²SCAN, whole hole": 532.63, "r²SCAN, half a hole": 532.59, "LAK, whole hole": 532.56}, "mean_energy_eV": {"r²SCAN, whole hole": 538.52, "r²SCAN, half a hole": 538.95, "LAK, whole hole": 538.48}}, "absorption_with_the_defect": {"cross-section_in_Mb_at_every_0.5_eV_from_528_eV": {"r²SCAN, whole hole": "0.00 0.00 0.00 0.00 0.00 0.00 0.03 0.10 0.23 0.41 0.66 0.81 0.82 0.83 0.90 0.99 0.94 0.85 0.92 1.12 1.11 0.88 0.62 0.46 0.40 0.42 0.43 0.42 0.41 0.38 0.38 0.40 0.38 0.33 0.30 0.31 0.33 0.35 0.36 0.34 0.31", "r²SCAN, half a hole": "0.00 0.00 0.00 0.00 0.00 0.01 0.05 0.14 0.28 0.46 0.62 0.67 0.70 0.76 0.91 0.98 0.88 0.87 1.17 1.44 1.44 1.20 0.85 0.64 0.58 0.57 0.57 0.55 0.51 0.47 0.48 0.50 0.46 0.40 0.38 0.39 0.41 0.41 0.39 0.35 0.35", "LAK, whole hole": "0.00 0.00 0.00 0.00 0.00 0.01 0.05 0.14 0.26 0.46 0.68 0.74 0.75 0.82 0.92 1.01 0.94 0.81 0.89 1.09 1.06 0.81 0.55 0.41 0.38 0.40 0.42 0.41 0.39 0.37 0.37 0.38 0.37 0.32 0.30 0.31 0.33 0.35 0.35 0.32 0.30"}, "peaks_in_eV_(and_Mb)": {"r²SCAN, whole hole": "535.6 (0.99), 537.7 (1.15), 546.9 (0.36)", "r²SCAN, half a hole": "535.4 (0.98), 537.7 (1.47)", "LAK, whole hole": "535.5 (1.01), 537.7 (1.11), 541.1 (0.42), 546.8 (0.35)"}, "edge_eV": {"r²SCAN, whole hole": 532.08, "r²SCAN, half a hole": 531.9, "LAK, whole hole": 531.96}, "mean_energy_eV": {"r²SCAN, whole hole": 538.48, "r²SCAN, half a hole": 538.79, "LAK, whole hole": 538.4}}, "change_from_the_perfect_film_eV": {"edge": {"r²SCAN, whole hole": -0.55, "r²SCAN, half a hole": -0.69, "LAK, whole hole": -0.6}, "mean energy": {"r²SCAN, whole hole": -0.04, "r²SCAN, half a hole": -0.15, "LAK, whole hole": -0.07}}, "run_times": ["r²SCAN ground state, with core levels and field gradients, in VASP, 2 runs (155 to 156 atoms): 423 to 499 s each on 16 vCPUs (Intel Xeon).", "r²SCAN single point with a core hole, and its absorption at that density, in VASP, 2 runs (155 to 156 atoms): 1,732 to 1,892 s each on 16 vCPUs (AMD EPYC).", "r²SCAN single point with half a core hole, and its absorption at that density, in VASP, 2 runs (155 to 156 atoms): 974 to 1,388 s each on 16 vCPUs (Intel Xeon).", "LAK single point with a core hole, and its absorption at that density, in VASP, 2 runs (155 to 156 atoms): 1,352 to 1,530 s each on 16 vCPUs (AMD EPYC).", "LAK ground state, with core levels and field gradients, in VASP, 2 runs (155 to 156 atoms): 324 to 359 s each on 16 vCPUs (Intel Xeon)."]}